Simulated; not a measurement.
{"formula": "CaAc2NpO6", "space_group": "P2_1/c", "property": "Bader charges", "method": {"name": "r²SCAN+U (U = 1 eV on Np), with Bader's analysis of the density", "program": "our DFT code", "known_error": "In our tests on over 100 crystals, our DFT code's and VASP's mean charges of an element differed by 0.01 e in the median, and by about 0.3 e at most, in perchlorates, where our DFT code's match a calculation with all the electrons."}, "notes": ["A Bader charge is not an oxidation state: in a salt it's usually smaller, and in an alloy it also counts how the atoms share the space.", "Our own script averages the atoms' charges, and gives any maximum of the density on a bond between two like atoms of a non-metal or metalloid to those atoms.", "The values leave out spin–orbit coupling.", "The remaining notes are on the crystal's structure and ground state.", "The ground state's moments on neptunium are the spins alone, without the orbital moments that spin–orbit coupling brings. The real moments on neptunium, and their order, may be quite different, or they may vanish.", "With spin–orbit coupling a gap in r²SCAN+U is usually too narrow, so it needn't be nearer the real one than the gap without.", "r²SCAN+U can choose the wrong magnetic order, or give one to a crystal that really has none."], "caution": "The crystal's structure or ground state is in some doubt; see the notes after the results.", "structure": {"cell": {"a": 6.05, "b": 6.23, "c": 10.571, "beta": 124.45}, "sites": [["Ca", "2a", 0, 0, 0], ["Ac", "4e", 0.2319, 0.05, 0.7474], ["Np", "2d", 0.5, 0, 0.5], ["O", "4e", 0.1416, 0.191, 0.4398], ["O", "4e", 0.237, 0.7064, 0.4296], ["O", "4e", 0.3786, 0.0543, 0.2567]], "relaxed_in": "r²SCAN+U (U = 1 eV on Np)", "starting_structure": "a calculated one from the Alexandria database"}, "values": {"mean_charges_e": {"Ca": 1.57, "Ac": 2.24, "Np": 2.42, "O": -1.41}, "mean_basin_volumes_Å3": {"Ca": 11.5, "Ac": 22.3, "Np": 16.1, "O": 15.4}}, "ground_state": {"method": "r²SCAN+U", "program": "our DFT code", "energy_above_hull_meV_per_atom": 31, "magnetic_order": "ferromagnetic", "kind_of_order_is_decided_in_this_method": false}, "notes_on_the_results": {"notes": ["The remaining notes are on the crystal's structure and ground state.", "The magnetic order is undecided, since the lowest states are too close to rank with confidence.", "The gap depends on the order: in r²SCAN+U and on the same k-points, another state, with opposed spins and no net moment, has a gap that is 0.10 eV wider."]}, "run_times": {"this_property": ["Our DFT code, r²SCAN+U single point with Bader charges (20 atoms, 120 k-points, spin-polarised): 86 s on 16 vCPUs (Intel Xeon)."]}}